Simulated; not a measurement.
{"material": "amorphous La₆₈Hf₂₄Si₈ oxide", "family": "amorphous high-κ oxides", "design": {"base": "La", "second": "Hf", "second_percent": 24, "third": "Si", "third_percent": 8, "fourth": null, "fourth_percent": 0, "nitrogen": 0}, "nominal_atomic_percent": {"Hf": 9.02, "La": 25.56, "O": 62.41, "Si": 3.01}, "method": "One cell of this glass, which learned potentials quenched from the melt and DFT then relaxed. One cell's values scatter about the glass's. Springs kept the hot anions from pairing. So fast a quench leaves more disorder than a real glass has, and the composition may really crystallise or unmix. VASP then calculated the cells in r²SCAN+rVV10 at one k-point, without spin. A cell counts as relaxed if no force is over 0.15 eV/Å. A learned potential proposes how the ions follow a strain or a field, and directions in which it slides are pinned. That can leave one cell's modulus a fifth too high. The moduli are Voigt's averages, an upper bound. Neighbours are counted within 1.32 times the cation's usual distance to its three nearest anions, and their means are over the cations. The mean bond length averages each kind of bond's median. The formation energy is from the elements' crystals and molecules, whose runs had their own cutoff and k-meshes, with no correction. The electrons' responses are plain r²SCAN's. The spectrum is of independent electrons on a finer mesh, with the empty bands raised by HSE06's shift. Tauc's line is fitted where α is 30,000 to 200,000 per cm, and no gap is given where it ends well below the cells' lowest transitions. The index is at 633 nm, from ε∞ in a finite field, with that spectrum's dispersion.", "check_against_measurements": {"summary": "Against measurements on dense films and bulk glasses of oxides and oxynitrides, this method's mean error, and its root-mean-square error in a change, were: density 1% low and 5% (45 cases); Young's modulus 18% low and 21% (29 cases); index 1% high and 3% (34 cases); dielectric constant κ 3% low and 37% (76 cases); Tauc gap 13% low and 23% (31 cases, and 1 with no value). Over amorphous materials of all sorts, they were 1% high and 2% for 50 bond lengths, and 1% high and 13% for 53 coordination numbers. No formation energy or thermal conductivity was compared.", "properties": {"density": {"bar": "met", "least_change_taken_as_resolved": "12%"}, "Young's modulus": {"bar": "missed, with an error in a change of 21% (23% among films), against a bar of 11% and 64% for predicting no change", "least_change_taken_as_resolved": "26%"}, "refractive index": {"bar": "missed, with an error in a change of 4.1% among films, against a bar of 3.5% and 19% for predicting no change", "least_change_taken_as_resolved": "7%"}, "dielectric constant κ": {"bar": "missed, with an error in a change of 37% (45% among films), against a bar of 15% and 90% for predicting no change", "least_change_taken_as_resolved": "57%"}, "Tauc gap": {"bar": "missed, with an error in a change of 23%, against a bar of 9% and 39% for predicting no change", "least_change_taken_as_resolved": "26%"}, "mean bond length": {"bar": "missed, with an error in a change of 2.7% among films, against a bar of 2% and 22% for predicting no change", "least_change_taken_as_resolved": "4%"}, "mean coordination number": {"bar": "missed, with an error in a change of 13% (15% among films), against a bar of 10% and 69% for predicting no change", "least_change_taken_as_resolved": "17%"}}}, "known_limit": "In the comparison with measurements, five of nine films with much La or Zr had a calculated κ of 1.6 to 1.8 times the measured one, though two of LaLuO₃ had a third too little. So a rise in κ that comes from adding either may not be real.", "atoms_in_the_cell": {"Hf": 9, "La": 26, "O": 63, "Si": 3}, "density_g_per_cm3": 6.545, "youngs_modulus_gpa": 81.984, "mean_coordination": 6.447, "mean_bond_length_angstrom": 2.373, "formation_energy_ev_per_atom": -3.674, "bulk_modulus_gpa": 95.984, "shear_modulus_gpa": 30.193, "failures": [], "structure_from_the_learned_potential": {"cubic_cell_side_angstrom": 11.733, "positions_angstrom": {"Hf": [[10.284, 6.874, 0.313], [7.97, 2.614, 7.567], [5.031, 3.781, 4.647], [4.197, 9.483, 6.997], [4.284, 7.627, 9.653], [6.409, 11.187, 8.405], [2.254, 9.497, 4.367], [6.921, 3.022, 1.58], [10.868, 4.479, 2.23]], "La": [[2.918, 6.422, 1.757], [7.345, 6.407, 2.078], [11.627, 7.059, 4.329], [4.7, 6.934, 4.667], [2.399, 5.765, 7.085], [0.944, 10.078, 0.719], [10.226, 6.327, 7.735], [4.899, 4.172, 10.766], [2.792, 0.845, 6.024], [9.033, 3.692, 10.802], [7.878, 8.058, 9.903], [7.311, 0.477, 4.8], [3.83, 0.912, 2.223], [8.716, 0.057, 1.416], [11.153, 2.963, 6.856], [1.37, 6.085, 10.471], [1.254, 2.804, 0.061], [0.879, 9.36, 8.258], [3.147, 0.027, 10.05], [10.859, 11.464, 5.023], [5.309, 9.472, 2.436], [8.451, 3.988, 4.565], [1.527, 3.706, 4.185], [7.853, 8.246, 5.643], [10.82, 0.461, 9.988], [6.325, 5.515, 7.584]], "O": [[8.899, 4.141, 1.916], [1.038, 10.596, 10.204], [0.917, 5.573, 2.855], [9.689, 6.241, 10.159], [3.134, 7.564, 11.258], [9.16, 11.334, 3.607], [10.831, 2.289, 11.251], [8.436, 10.648, 8.909], [2.447, 3.08, 7.168], [11.271, 5.028, 0.249], [2.483, 11.469, 3.909], [9.538, 2.246, 8.766], [2.152, 0.638, 0.423], [4.415, 11.458, 7.778], [6.999, 8.38, 3.497], [10.661, 11.054, 0.384], [10.121, 8.796, 8.241], [1.05, 3.974, 9.215], [8.954, 4.356, 6.987], [7.99, 1.937, 0.235], [3.277, 2.524, 9.768], [3.214, 9.233, 8.831], [5.997, 6.582, 9.866], [2.258, 10.227, 6.429], [6.961, 10.341, 0.576], [6.915, 3.599, 8.99], [0.817, 7.06, 8.402], [0.392, 5.073, 6.195], [6.838, 4.63, 0.289], [4.534, 7.507, 7.355], [0.635, 1.597, 5.451], [7.707, 1.92, 3.112], [0.231, 9.479, 4.259], [9.223, 1.898, 5.851], [1.231, 1.355, 8.771], [6.339, 4.288, 3.19], [9.837, 7.159, 5.634], [4.365, 10.674, 0.331], [3.473, 5.785, 9.234], [5.812, 0.133, 10.255], [10.877, 11.189, 7.69], [8.959, 10.348, 6.246], [0.134, 7.97, 0.006], [4.342, 9.304, 4.941], [7.035, 0.848, 7.271], [3.571, 4.989, 3.692], [6.582, 3.082, 5.838], [5.755, 9.354, 10.115], [4.456, 4.963, 6.153], [2.692, 8.841, 2.51], [10.726, 4.067, 4.203], [2.8, 4.676, 0.148], [6.811, 6.083, 5.261], [3.77, 2.269, 4.356], [10.137, 6.5, 2.33], [5.075, 7.026, 2.212], [5.645, 11.615, 3.192], [2.209, 7.489, 5.201], [0.571, 2.969, 2.213], [8.434, 7.642, 0.405], [5.055, 2.526, 1.019], [7.943, 7.105, 7.807], [6.244, 9.67, 7.138]], "Si": [[2.05, 2.786, 8.713], [9.541, 10.237, 7.752], [5.773, 10.569, 11.256]]}}, "structure_relaxed_by_dft": {"cubic_cell_side_angstrom": 11.698, "positions_angstrom": {"Hf": [[10.267, 6.852, 0.319], [7.924, 2.598, 7.566], [5.024, 3.749, 4.63], [4.167, 9.471, 6.95], [4.288, 7.612, 9.599], [6.356, 11.155, 8.372], [2.229, 9.456, 4.323], [6.915, 2.996, 1.591], [10.843, 4.43, 2.207]], "La": [[2.905, 6.414, 1.755], [7.359, 6.391, 2.113], [11.561, 7.011, 4.292], [4.669, 6.894, 4.662], [2.384, 5.73, 7.07], [0.961, 10.059, 0.766], [10.192, 6.328, 7.713], [4.91, 4.162, 10.738], [2.748, 0.844, 6.024], [8.997, 3.669, 10.761], [7.867, 8.055, 9.898], [7.313, 0.417, 4.827], [3.815, 0.884, 2.228], [8.663, 11.697, 1.446], [11.115, 2.93, 6.904], [1.381, 6.078, 10.439], [1.285, 2.795, 0.058], [0.86, 9.343, 8.241], [3.118, 0.011, 10.009], [10.882, 11.405, 5.004], [5.304, 9.416, 2.382], [8.443, 3.945, 4.564], [1.525, 3.696, 4.174], [7.818, 8.252, 5.61], [10.755, 0.441, 9.993], [6.331, 5.496, 7.551]], "O": [[8.874, 4.079, 1.941], [1.018, 10.565, 10.181], [0.913, 5.551, 2.794], [9.671, 6.238, 10.132], [3.162, 7.537, 11.217], [9.17, 11.307, 3.622], [10.834, 2.287, 11.219], [8.392, 10.661, 8.891], [2.474, 3.083, 7.138], [11.24, 5.006, 0.234], [2.404, 11.435, 3.881], [9.498, 2.227, 8.768], [2.146, 0.621, 0.428], [4.362, 11.441, 7.734], [7.066, 8.418, 3.422], [10.607, 11.01, 0.425], [10.08, 8.803, 8.26], [1.042, 3.956, 9.18], [8.909, 4.357, 7.019], [7.987, 1.898, 0.257], [3.269, 2.511, 9.759], [3.195, 9.22, 8.794], [5.998, 6.585, 9.855], [2.21, 10.177, 6.381], [6.949, 10.272, 0.499], [6.885, 3.596, 8.997], [0.813, 7.05, 8.379], [0.36, 5.052, 6.221], [6.859, 4.595, 0.292], [4.532, 7.501, 7.319], [0.615, 1.606, 5.451], [7.658, 1.906, 3.151], [0.21, 9.423, 4.187], [9.179, 1.904, 5.872], [1.245, 1.334, 8.699], [6.325, 4.273, 3.186], [9.817, 7.199, 5.634], [4.346, 10.625, 0.304], [3.484, 5.761, 9.186], [5.786, 0.186, 10.213], [10.854, 11.184, 7.662], [8.922, 10.342, 6.228], [0.182, 7.921, 0.075], [4.301, 9.256, 4.892], [6.977, 0.859, 7.237], [3.563, 4.941, 3.682], [6.549, 3.121, 5.875], [5.728, 9.386, 9.979], [4.453, 4.953, 6.129], [2.664, 8.847, 2.442], [10.712, 4.098, 4.187], [2.796, 4.679, 0.147], [6.82, 6.092, 5.205], [3.765, 2.23, 4.359], [10.074, 6.442, 2.32], [5.076, 6.992, 2.234], [5.63, 11.523, 3.204], [2.175, 7.444, 5.129], [0.588, 2.932, 2.224], [8.428, 7.635, 0.417], [5.035, 2.513, 1.045], [7.906, 7.129, 7.78], [6.211, 9.694, 7.024]], "Si": [[2.06, 2.774, 8.68], [9.504, 10.24, 7.739], [5.747, 10.559, 11.176]]}}, "run_times": ["melt and quench on the learned potential PET-MAD-S 1.6 (with VASP's single points, to correct its pressure), 6 runs (96 to 101 atoms): 10,901 to 15,154 s each on 4 vCPUs (AMD EPYC).", "r²SCAN+rVV10 relaxation in VASP, 6 runs (96 to 101 atoms): 840 to 1,819 s each on 16 vCPUs (AMD EPYC).", "r²SCAN response to a field in VASP, 4 runs (101 atoms): 2,011 to 5,510 s each on 16 vCPUs (AMD EPYC, Intel Xeon).", "r²SCAN+rVV10 force constants in VASP, 4 runs (101 atoms): 1,359 to 2,274 s each on 16 vCPUs (AMD EPYC, Intel Xeon).", "r²SCAN+rVV10 elastic constants in VASP, 6 runs (96 to 101 atoms): 1,821 to 5,592 s each on 16 vCPUs (AMD EPYC, Intel Xeon).", "HSE06 levels in VASP, 4 runs (101 atoms): 359 to 622 s each on 16 vCPUs (AMD EPYC, Intel Xeon).", "r²SCAN optical spectrum in VASP, 4 runs (101 atoms): 1,733 to 1,915 s each on 16 vCPUs (AMD EPYC)."]}